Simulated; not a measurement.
{"what": "The passage of one Re atom through monolayer GaS with no defect.", "series": ["Metals through monolayer GaS with no defect (the metal changes)", "Re through openings in monolayer GaS (the opening changes)", "Re through sheets with no defect (the sheet changes)"], "method": "Plane-wave PAW DFT in our DFT code, with a smooth cutoff about 420 eV, Gaussian smearing of 0.01 eV, a dipole correction and a search for lower electronic states at each minimum and top. Structures, and every value that names no other method, are from r²SCAN+rVV10 on Γ alone, at its own lattice constant. The values of HSE06+rVV10, rev-vdW-DF2, RPBE are single points at those structures, and not their own minima or saddles. HSE06's rVV10 has our DFT code's own fitted damping. RPBE has no dispersion. Each value under energies includes the change that r²SCAN+rVV10 gave on a Γ-centred 3×3 k-mesh. The periodic cell is neutral, with one guest, and the sheet free-standing, with no substrate, metal film or field. Energies are static, with no zero-point or thermal terms, and with collinear spin and no spin–orbit coupling.", "search": "The learned potential PET-MAD-S 1.6 proposed the structures: it dropped the atom on up to ten spots of each face (or of one, where they're alike) and put it at 16 random places in the sheet, all within 2.7 Å of the cell's middle, and relaxed 4 ways through, of which 1 had its minima relaxed in DFT. The minima and tops given here were then relaxed in r²SCAN+rVV10, with every atom free and the cell fixed, the tops by a climbing elastic band. The atom was also dropped on any of the usual sites that those lacked in r²SCAN+rVV10 itself. The path is the lowest over all those hops, which may be joined through copies by symmetry. Hops that looked far lower than the highest weren't climbed. No path was tried on which the atom stays behind in place of one of the sheet's, so a lower route may exist.", "lab_check": "The barriers are unchecked, as we found no measured one for a metal's passage through a known opening. Against related measurements, mostly on supported sheets or bulk crystals, r²SCAN+rVV10 missed two of our marks. Taking a top under the free atom's energy plus 0.3 eV as passable, it gave 4 of 5 reported outcomes (3 of them inferred with DFT's help), but not the only one that was blocked, Au at bilayer silica. For K on graphene it gave a binding 46% (0.46 eV) stronger, and a height just over 7% lower, than those on graphite, against marks of 25% and 7%. It met our marks on 6 bond lengths in graphene's holes (1.2% off on average; 4 are EXAFS fits of N-doped carbon powders) and on adatoms' sites and magnetism (5 of 6 right, but not Co's site).", "known_errors": "The search can miss a lower path or minimum. A second one, with other random starts and twice the effort, moved 5 of 58 random cases' barriers by over 0.1 eV: one down by 0.4 eV (53%), and four up by 8 to 14%. Another learned potential led DFT to a barrier over 0.1 eV lower in 2 of 27 (by 4 to 5%), and to such a deeper minimum in 1 of 28 (by 7% of its binding). Cells about twice as large moved 10 barriers by 0.05 eV on average (1.5% of their mean, but 45% of the smallest), and their binding energies by up to 7%, though the cases that depend most on the k-mesh weren't among them. In 4 cases VASP, on the same structures, differed by up to 0.02 eV in the barrier (at most 8%) and up to 0.13 eV in the binding energy (29% of that one).", "definitions": "A minimum counts if the guest has pulled none of the sheet's atoms from its place, or else only where no other was found. A landing is the lowest such one that an atom dropped from that side relaxed into, which can lie within the sheet, or at which the proposed paths stopped at over 2.8 Å from the middle on that side, if the way from there has the same top. A barrier is the path's top over that landing, so it leaves out the energy to get away again afterwards. The binding energy is the free atom's and the empty sheet's, less that of the deepest minimum that counts, which needn't lie on the path. A height is over the sheet's middle plane, as that lies about the atom. The solid metal is hcp Re. An atom is out of its place if it has lost over half of its bonds or, except at a landing, if the guest has taken its site. Such exchanges weren't searched for, and can lie much deeper.", "doubts": ["Some of these results are doubtful; see the notes after them."], "empty_sheet": {"cell": "Ga32S32", "unstrained_lattice_constant_A": 3.577, "faces_are_alike": true, "widest_straight_channel_radius_to_the_nuclei_A": 2.06, "cell_moment_muB": {"r²SCAN+rVV10": 0.0, "HSE06+rVV10": 0.0, "rev-vdW-DF2": 0.0, "RPBE": 0.0}, "highest_filled_and_lowest_empty_level_from_the_upper_vacuum_eV": {"r²SCAN+rVV10": [-6.58, -3.68], "HSE06+rVV10": [-6.94, -3.62]}}, "free_atom_moment_muB": {"r²SCAN+rVV10": 5.0, "HSE06+rVV10": 5.0, "rev-vdW-DF2": 5.0, "RPBE": 5.0}, "outcome": "A trap lies on the path, out of which the atom has to climb about 3.9 eV in r²SCAN+rVV10, more than the barrier from above. The highest hop stays outside the sheet, on one face, so the crossing itself is easier than the barrier.", "energies": {"barrier_from_above_eV": {"r²SCAN+rVV10": 0.09, "HSE06+rVV10": 0.05, "rev-vdW-DF2": 0.09, "RPBE": 0.14}, "binding_energy_eV": {"r²SCAN+rVV10": 4.2, "HSE06+rVV10": 4.1, "rev-vdW-DF2": 4.26, "RPBE": 3.34}, "top_over_the_free_atom_eV": {"r²SCAN+rVV10": -0.28, "HSE06+rVV10": -0.03, "rev-vdW-DF2": -0.18, "RPBE": 0.38}, "top_over_the_deepest_minimum_eV": {"r²SCAN+rVV10": 3.92, "HSE06+rVV10": 4.07, "rev-vdW-DF2": 4.08, "RPBE": 3.72}, "deepest_minimum_over_the_solid_metal_eV": {"r²SCAN+rVV10": 3.76}, "top_over_the_solid_metal_eV": {"r²SCAN+rVV10": 7.68}}, "agreement": {"barrier_from_above": "The 4 functionals span 0.09 eV, and agree on the sign.", "binding_energy": "The 4 functionals span 0.92 eV (22% of r²SCAN+rVV10's value), and agree on the sign.", "top_over_the_free_atom": "The 4 functionals span 0.66 eV (236% of r²SCAN+rVV10's value), and differ in sign."}, "landing_from_above": {"height_A": 4.14, "nearest_neighbours_A": {"S": [2.69, 2.69, 2.69]}, "guest_hirshfeld_moment_muB": 4.62, "guest_bader_charge_e": 0.38, "largest_move_of_a_sheet_atom_A": 0.09, "cell_moment_muB": {"r²SCAN+rVV10": 5.0, "HSE06+rVV10": 5.0, "rev-vdW-DF2": 5.0, "RPBE": 5.0}, "highest_filled_and_lowest_empty_level_from_the_upper_vacuum_eV": {"r²SCAN+rVV10": [-4.3, -3.76], "HSE06+rVV10": [-4.26, -3.68]}}, "deepest_minimum": {"height_A": -0.0, "nearest_neighbours_A": {"Ga": [2.48, 2.48, 2.48, 2.48, 2.49, 2.49], "S": [2.66, 2.66]}, "guest_hirshfeld_moment_muB": 0.59, "guest_bader_charge_e": -0.4, "largest_move_of_a_sheet_atom_A": 0.37, "cell_moment_muB": {"r²SCAN+rVV10": 1.0, "HSE06+rVV10": 1.0, "rev-vdW-DF2": 1.0, "RPBE": 1.0}, "highest_filled_and_lowest_empty_level_from_the_upper_vacuum_eV": {"r²SCAN+rVV10": [-5.55, -4.63], "HSE06+rVV10": [-5.9, -4.41]}}, "top_of_the_path": {"height_A": 3.99, "nearest_neighbours_A": {"S": [2.53, 2.53], "Ga": [2.83]}, "guest_hirshfeld_moment_muB": 4.38, "guest_bader_charge_e": 0.32, "largest_move_of_a_sheet_atom_A": 0.07, "cell_moment_muB": {"r²SCAN+rVV10": 5.0, "HSE06+rVV10": 5.0, "rev-vdW-DF2": 5.0, "RPBE": 5.0}, "highest_filled_and_lowest_empty_level_from_the_upper_vacuum_eV": {"r²SCAN+rVV10": [-4.4, -3.86], "HSE06+rVV10": [-4.53, -3.74]}, "energy_of_bending_the_sheet_alone_eV": 0.07}, "path": {"about": "From above to below, in r²SCAN+rVV10, without the finer mesh. Energies count from the landing from above, and the images' include the smearing's entropy.", "steps": [{"minimum_eV": 0.0, "height_A": 4.14, "nearest_neighbours_A": {"S": [2.69, 2.69, 2.69]}}, {"hop": "climbed", "top_eV": 0.14, "images_height_A": [4.14, 3.99, 3.03, 2.58, 2.58, 2.59], "images_eV": [0.0, 0.14, -1.83, -2.6, -2.02, -2.6], "images_cell_moment_muB": [5.0, 5.0, 1.0, 1.0, 1.0, 1.0], "its_dips_relaxed": [{"minimum_eV": -2.6, "height_A": 2.59, "nearest_neighbours_A": {"S": [2.1, 2.57, 2.57], "Ga": [2.45, 2.45, 2.7]}}]}, {"minimum_eV": -2.6, "height_A": 2.59, "nearest_neighbours_A": {"S": [2.1, 2.57, 2.57], "Ga": [2.45, 2.45, 2.7]}}, {"hop": "climbed", "top_eV": -1.85, "images_height_A": [2.59, 2.52, 2.33, 1.15, 0.52, 0.11, -0.0], "images_eV": [-2.6, -2.43, -1.85, -2.03, -2.26, -2.89, -3.78], "images_cell_moment_muB": [1.0, 1.0, 1.0, 1.0, 1.0, 1.0, 1.0]}, {"minimum_eV": -3.78, "height_A": -0.0, "nearest_neighbours_A": {"Ga": [2.48, 2.48, 2.48, 2.48, 2.49, 2.49], "S": [2.66, 2.66]}}, {"hop": "a copy of another by symmetry", "top_eV": -1.85, "images_height_A": [0.0, -0.11, -0.52, -1.15, -2.33, -2.52, -2.59], "images_eV": [-3.78, -2.89, -2.26, -2.03, -1.85, -2.43, -2.6], "images_cell_moment_muB": [1.0, 1.0, 1.0, 1.0, 1.0, 1.0, 1.0]}, {"minimum_eV": -2.6, "height_A": -2.59, "nearest_neighbours_A": {"S": [2.1, 2.57, 2.57], "Ga": [2.45, 2.45, 2.7]}}, {"hop": "a copy of another by symmetry", "top_eV": 0.14, "images_height_A": [-2.59, -2.58, -2.58, -3.03, -3.99, -4.14], "images_eV": [-2.6, -2.02, -2.6, -1.83, 0.14, 0.0], "images_cell_moment_muB": [1.0, 1.0, 1.0, 1.0, 5.0, 5.0], "its_dips_relaxed": [{"minimum_eV": -2.6, "height_A": -2.59, "nearest_neighbours_A": {"S": [2.1, 2.57, 2.57], "Ga": [2.45, 2.45, 2.7]}}]}, {"minimum_eV": 0.0, "height_A": -4.14, "nearest_neighbours_A": {"S": [2.69, 2.69, 2.69]}}]}, "structures": {"about": "Cartesian positions in Å, from r²SCAN+rVV10, of the guest and of 24 of the sheet's atoms about its way.", "cell": [[14.308, 0.0, 0.0], [-7.154, 12.391, 0.0], [0.0, 0.0, 19.0]], "empty": ["Ga 0.00 2.07 1.22", "Ga 0.00 2.07 -1.22", "S 1.79 1.03 2.29", "S 1.79 1.03 -2.29", "S 0.00 4.13 2.29", "S 0.00 4.13 -2.29", "Ga 1.79 -1.03 1.22", "Ga 1.79 -1.03 -1.22", "S 3.58 -2.07 2.29", "S 3.58 -2.07 -2.29", "Ga -3.58 -4.13 1.22", "Ga -5.36 -1.03 1.22", "S -3.58 -2.07 2.29", "S -3.58 -2.07 -2.29", "Ga -3.58 2.07 1.22", "Ga -3.58 2.07 -1.22", "S -1.79 1.03 2.29", "S -1.79 1.03 -2.29", "Ga 0.00 -4.13 1.22", "Ga 0.00 -4.13 -1.22", "Ga -1.79 -1.03 1.22", "Ga -1.79 -1.03 -1.22", "S 0.00 -2.07 2.29", "S 0.00 -2.06 -2.29"], "landing_from_above": ["Re 0.00 0.00 4.13", "Ga 0.00 2.08 1.18", "Ga 0.00 2.07 -1.25", "S 1.72 0.99 2.32", "S 1.80 1.04 -2.30", "S 0.00 4.13 2.29", "S 0.00 4.14 -2.30", "Ga 1.80 -1.04 1.18", "Ga 1.79 -1.03 -1.25", "S 3.57 -2.06 2.29", "S 3.59 -2.07 -2.30", "Ga -3.58 -4.14 1.22", "Ga -5.37 -1.03 1.22", "S -3.57 -2.06 2.29", "S -3.59 -2.07 -2.30", "Ga -3.58 2.07 1.25", "Ga -3.59 2.07 -1.21", "S -1.72 0.99 2.32", "S -1.80 1.04 -2.30", "Ga 0.00 -4.13 1.25", "Ga 0.00 -4.14 -1.21", "Ga -1.80 -1.04 1.18", "Ga -1.79 -1.03 -1.25", "S 0.00 -1.99 2.32", "S 0.00 -2.08 -2.30"], "deepest_minimum": ["Re 0.00 -1.94 0.00", "Ga 0.00 2.01 1.22", "Ga 0.00 2.01 -1.21", "S 1.83 1.06 2.32", "S 1.83 1.06 -2.32", "S 0.00 4.10 2.27", "S 0.00 4.10 -2.27", "Ga 1.83 -1.07 1.43", "Ga 1.83 -1.07 -1.44", "S 3.65 -2.09 2.39", "S 3.65 -2.09 -2.39", "Ga -3.57 -4.11 1.22", "Ga -5.36 -1.03 1.22", "S -3.65 -2.09 2.38", "S -3.65 -2.09 -2.39", "Ga -3.60 2.08 1.22", "Ga -3.60 2.08 -1.22", "S -1.82 1.06 2.32", "S -1.82 1.06 -2.32", "Ga 0.00 -4.02 1.36", "Ga 0.00 -4.03 -1.36", "Ga -1.83 -1.07 1.43", "Ga -1.83 -1.07 -1.43", "S 0.00 -2.03 2.66", "S 0.00 -2.03 -2.66"], "top_of_the_path": ["Re -1.48 -0.85 3.97", "Ga 0.04 2.09 1.22", "Ga 0.02 2.07 -1.22", "S 1.79 1.03 2.33", "S 1.80 1.04 -2.31", "S 0.00 4.14 2.30", "S 0.00 4.13 -2.29", "Ga 1.83 -1.01 1.22", "Ga 1.80 -1.02 -1.22", "S 3.59 -2.07 2.30", "S 3.58 -2.07 -2.29", "Ga -3.59 -4.16 1.21", "Ga -5.40 -1.03 1.21", "S -3.60 -2.08 2.28", "S -3.58 -2.07 -2.30", "Ga -3.59 2.06 1.22", "Ga -3.59 2.07 -1.22", "S -1.74 1.02 2.30", "S -1.78 1.04 -2.29", "Ga -0.01 -4.13 1.22", "Ga 0.00 -4.15 -1.22", "Ga -1.82 -1.05 1.17", "Ga -1.79 -1.03 -1.26", "S 0.02 -2.02 2.30", "S 0.01 -2.07 -2.28"]}, "notes_on_the_results": {"doubts": ["The finer k-mesh moved r²SCAN+rVV10's barrier from 0.14 to 0.09 eV, so it probably depends on the cell's size too."]}, "run_times": ["relaxation with r²SCAN+rVV10 in our DFT code (4 atoms): 8 s on 8 vCPUs (AMD EPYC).", "starting structures, relaxed by the learned potential PET-MAD-S 1.6 (64 atoms): 28 s on 4 vCPUs (AMD EPYC).", "r²SCAN+rVV10 relaxations in our DFT code, with searches for lower electronic states, 11 runs (64 to 65 atoms): 24 to 613 s each on 16 vCPUs (AMD EPYC, Intel Xeon).", "a search for resting places and paths, by the learned potential PET-MAD-S 1.6 (65 atoms): 895 s on 8 vCPUs (AMD EPYC).", "r²SCAN+rVV10 climbing elastic band in our DFT code, with a search for lower electronic states at its top, 2 runs (65 atoms): 1,349 to 1,916 s each on 16 vCPUs (AMD EPYC).", "single points in our DFT code, with searches for lower electronic states, by r²SCAN+rVV10, rev-vdW-DF2, RPBE, 5 runs (1 to 65 atoms): 47 to 778 s each on 16 vCPUs (AMD EPYC, AMD EPYC 9755, Intel Xeon).", "HSE06+rVV10 single point in our DFT code, started from r²SCAN+rVV10's, with searches for lower electronic states, 3 runs (65 atoms): 22 to 32 s each on one H100.", "single points in our DFT code, with searches for lower electronic states, by r²SCAN+rVV10 (64 atoms): 47 s on 16 vCPUs (AMD EPYC).", "HSE06+rVV10 single point in our DFT code, started from r²SCAN+rVV10's, with searches for lower electronic states, 2 runs (1 to 64 atoms): 14 to 20 s each on one H200.", "r²SCAN+rVV10 relaxation of the solid metal in our DFT code (2 atoms): 32 s on 8 vCPUs (AMD EPYC)."]}